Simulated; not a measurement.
{"material": "amorphous SiO₂/largely crystalline HfO₂ with an oxide layer of 75% Tc and 25% Na", "family": "dipole layers between amorphous silica and largely crystalline hafnia", "design": {"dopant": "Na", "codopant": "Tc", "share": 75}, "added_cations_1e14_per_cm2": {"Na": 1.81, "Tc": 5.44}, "method": "Learned potentials made this structure. NEP89 quenched the two films, and PET-MAD relaxed them, and then, with every mass set to 25 u, melted the middle of the stack at 5000 K, held it at 3200 K for 4.5 ps, cooled it to 1400 K in 9 ps and then to 100 K, and relaxed it. r²SCAN at 500 eV (PAW, Γ point, dipole correction) then relaxed it for up to 12 steps, towards 0.12 eV/Å. Atoms tagged 0 stayed where the potentials put them, and those tagged 2 moved as one body. The undoped stacks' and crystalline oxides' values were calculated beforehand in the DFT code, with the same PAW files. A threshold shift is the vacuum step of a blank, which is the same stack with a layer of HfO₂, less this stack's. In trials with Tc alone, no chain of bonds joined the silica to the hafnia in 8 of 11 cells. The shift of such a cell is that of two separate faces with the oxide between them, and not of a bonded gate stack.", "check_against_measurements": "This method missed its check: for six elements, differences between mean shifts were 0.32 V off, where 0.25 was allowed and predicting no change gives 0.44. That supports a large change's direction, and not its size. The other quantities are unchecked. No measured shift was compared for Na. No measured shift was compared for Tc.", "limits": "There is no silicon channel, gate metal or fixed charge, and the layer was put at the interface by hand. The potentials have no explicit long-range electrostatics. PET-MAD's energies favour large dipoles more than r²SCAN's do, so it probably exaggerates differences between layers. The slab's free faces can set its gap. The melt's height is fixed by an assumed volume for each oxide, which the added thickness mostly repeats.", "note": "This is one small glass. Its step scatters from glass to glass by 0.6 to 1.2 V, depending on the layer, so only the mean of many is a prediction. A state's shares are as the DFT code divides it among the atoms, and another division would give other shares.", "zero_of_the_shifts": "The blank only adds HfO₂ to HfO₂, which should shift nothing, yet its vacuum step lies 0.26 ± 0.05 V from that of the stack with no layer, for an unknown cause. So the zero of these shifts is unsure by about that much, and those from the blank were mostly more negative than the measured ones.", "r2SCAN": {"vacuum_step_hafnia_less_silica_eV": -1.803, "slab_gap_eV": 1.576, "highest_filled_state_shares": {"Si": 0.0, "O": 0.95, "Hf": 0.05, "Tc": 0.0, "Na": 0.0}, "lowest_empty_state_shares": {"Si": 0.0, "O": 0.49, "Hf": 0.03, "Tc": 0.48, "Na": 0.0}, "threshold_shift_V": -0.502, "largest_force_left_eV_per_angstrom": 1.124, "dopants": {"Na": {"effective_coordination_number": 4.56, "oxygen_bond_angstrom": 2.405, "share_of_its_oxygens_on_Si": 0.4, "share_of_its_oxygens_on_Hf": 0.0}, "Tc": {"effective_coordination_number": 3.92, "oxygen_bond_angstrom": 1.713, "share_of_its_oxygens_on_Si": 0.04, "share_of_its_oxygens_on_Hf": 0.38}}, "Si_O_Si_bridges": 48, "oxygens_on_one_Si": 1, "O_O_bonds": 0}, "structure_from_the_learned_potentials": {"cell_angstrom": [10.5, 10.5, 31.0], "elements": "Si O Si Si Si O O Si O O Si O O O O O Si O Si O O O O Si O Si Si O O O O Si O O O Si Si Si O O O Si Si Si Si O Si O O O O O O Si O O Si O O O O O O O O O Si O O Si O O Hf Hf O O O O Hf O Hf O O O O O O O Hf O O O O Hf Hf O O O Hf Hf O O Hf Hf O O O Hf O O O O O O O Hf Hf O Hf O O O O O O O O Hf O Hf O Hf Hf O O Hf O Hf O Hf O Hf Hf O O Tc O O Tc O Tc O O O O Tc Tc O O O Na O O O O O O O Tc O O O O Na", "tags": "000101000001100001110101011000110100001110110110101011000011010011101011212221211122111211212222122122212211221122212211112211121211211221221111111111111111111111111111111111", "positions_angstrom": [[4.517, 4.554, 6.04], [3.075, 4.313, 6.733], [4.161, 9.939, 6.057], [6.766, 8.048, 11.993], [8.043, 7.101, 6.123], [4.321, 0.486, 10.056], [4.951, 3.144, 5.383], [3.866, 0.668, 8.538], [1.1, 3.578, 8.4], [8.564, 9.489, 8.488], [5.426, 1.963, 6.4], [5.85, 1.508, 11.954], [8.262, 2.651, 12.15], [9.339, 2.092, 8.128], [1.422, 2.11, 6.293], [8.844, 5.83, 5.526], [1.598, 0.598, 6.873], [3.832, 10.186, 18.828], [4.338, 1.206, 11.493], [6.977, 8.916, 10.624], [9.036, 8.365, 6.185], [3.264, 3.66, 13.65], [6.899, 2.22, 6.966], [0.823, 5.642, 12.269], [2.257, 0.732, 8.352], [6.272, 5.104, 10.906], [8.203, 9.836, 10.034], [7.51, 6.721, 7.62], [4.508, 1.939, 7.754], [8.569, 0.456, 6.231], [0.026, 6.852, 11.466], [9.78, 8.238, 12.015], [5.689, 4.797, 7.147], [1.546, 6.458, 13.513], [2.621, 10.382, 5.838], [6.006, 6.187, 7.919], [9.541, 4.578, 6.242], [8.461, 1.982, 6.747], [6.109, 6.61, 11.842], [5.888, 5.85, 9.486], [9.542, 9.371, 10.879], [9.264, 9.726, 7.021], [3.396, 3.968, 12.005], [1.883, 8.022, 13.215], [1.624, 3.633, 6.847], [3.357, 2.49, 11.354], [7.098, 2.13, 11.107], [5.227, 0.574, 5.585], [9.102, 4.228, 16.804], [0.638, 4.596, 5.982], [4.832, 4.647, 11.793], [5.017, 7.252, 7.198], [7.759, 0.895, 10.237], [3.994, 9.138, 12.932], [9.304, 4.631, 7.875], [4.519, 5.859, 5.049], [5.155, 7.275, 5.572], [0.322, 10.137, 7.066], [0.845, 2.06, 13.662], [3.758, 0.2, 12.626], [6.736, 7.377, 5.188], [10.172, 4.577, 12.683], [4.384, 8.617, 5.15], [4.37, 9.854, 7.696], [8.289, 7.998, 12.67], [9.829, 3.622, 10.323], [9.007, 4.016, 11.67], [8.979, 3.137, 5.725], [0.444, 8.778, 13.073], [10.008, 3.449, 8.76], [2.089, 4.855, 11.579], [6.52, 3.433, 10.326], [3.718, 2.931, 24.431], [1.861, 6.686, 21.73], [8.961, 1.52, 23.946], [3.72, 1.558, 25.905], [1.971, 4.049, 24.129], [5.92, 10.163, 21.034], [0.219, 2.934, 24.426], [7.299, 7.892, 22.085], [7.298, 8.918, 20.296], [0.156, 8.018, 22.197], [5.467, 1.52, 23.945], [3.716, 6.818, 25.876], [5.077, 9.903, 16.357], [8.976, 4.771, 20.499], [8.844, 10.03, 20.546], [1.973, 9.305, 24.117], [7.129, 3.815, 20.644], [1.092, 5.65, 17.194], [7.219, 4.379, 25.95], [10.04, 1.486, 17.399], [3.715, 4.376, 25.951], [0.222, 8.188, 24.397], [5.467, 5.527, 25.515], [8.967, 4.046, 24.134], [1.1, 0.221, 20.769], [3.724, 9.614, 25.935], [8.971, 0.264, 25.523], [3.884, 9.134, 20.66], [5.466, 4.046, 24.139], [0.221, 4.379, 25.944], [7.221, 8.185, 24.401], [3.885, 3.906, 20.337], [0.218, 6.818, 25.869], [5.464, 6.774, 23.923], [2.114, 2.915, 20.319], [8.969, 6.395, 21.856], [5.476, 9.303, 24.12], [1.971, 6.778, 23.919], [7.045, 2.612, 22.213], [5.364, 2.528, 20.197], [7.216, 1.56, 25.907], [0.223, 9.616, 25.935], [0.22, 1.56, 25.896], [0.09, 9.116, 20.443], [3.723, 8.186, 24.399], [7.216, 6.819, 25.878], [5.457, 6.486, 21.759], [7.922, 2.728, 19.046], [4.662, 1.937, 17.348], [7.181, 5.369, 22.102], [8.963, 6.775, 23.92], [7.225, 9.615, 25.94], [3.8, 2.758, 22.259], [3.517, 5.45, 21.597], [3.618, 0.217, 21.86], [1.97, 5.527, 25.508], [2.086, 8.218, 20.36], [7.216, 2.932, 24.432], [0.334, 2.642, 22.278], [0.386, 3.951, 20.762], [8.968, 5.526, 25.51], [10.378, 3.667, 18.834], [9.175, 7.38, 20.029], [5.474, 0.264, 25.524], [1.974, 1.522, 23.944], [9.876, 5.544, 18.525], [8.971, 9.304, 24.118], [1.974, 0.264, 25.521], [3.778, 7.88, 22.293], [2.006, 1.528, 21.854], [5.406, 1.384, 21.876], [5.604, 5.061, 20.225], [3.456, 5.741, 15.784], [2.132, 2.538, 14.617], [2.768, 7.66, 17.669], [2.842, 1.133, 15.261], [2.782, 5.995, 17.321], [0.025, 9.255, 18.237], [5.09, 0.367, 17.758], [9.582, 7.062, 16.868], [6.874, 6.233, 15.58], [5.897, 4.139, 17.066], [7.669, 8.614, 18.114], [6.45, 5.722, 17.156], [9.178, 8.694, 17.259], [7.648, 1.98, 16.453], [2.993, 8.722, 14.262], [7.893, 5.145, 11.414], [2.566, 9.574, 16.356], [2.975, 8.229, 11.98], [5.388, 7.799, 20.211], [7.743, 5.797, 18.369], [9.03, 9.573, 15.848], [6.594, 0.274, 18.564], [5.571, 8.774, 12.947], [0.281, 5.417, 22.256], [8.803, 2.628, 17.491], [1.527, 3.416, 15.907], [3.371, 4.832, 18.521], [5.146, 6.693, 17.663], [1.021, 5.772, 19.928], [5.2, 5.882, 13.868]]}, "structure_after_r2SCAN": {"cell_angstrom": [10.5, 10.5, 31.0], "elements": "Si O Si Si Si O O Si O O Si O O O O O Si O Si O O O O Si O Si Si O O O O Si O O O Si Si Si O O O Si Si Si Si O Si O O O O O O Si O O Si O O O O O O O O O Si O O Si O O Hf Hf O O O O Hf O Hf O O O O O O O Hf O O O O Hf Hf O O O Hf Hf O O Hf Hf O O O Hf O O O O O O O Hf Hf O Hf O O O O O O O O Hf O Hf O Hf Hf O O Hf O Hf O Hf O Hf Hf O O Tc O O Tc O Tc O O O O Tc Tc O O O Na O O O O O O O Tc O O O O Na", "tags": "000101000001100001110101011000110100001110110110101011000011010011101011212221211122111211212222122122212211221122212211112211121211211221221111111111111111111111111111111111", "positions_angstrom": [[4.517, 4.554, 6.04], [3.075, 4.313, 6.733], [4.161, 9.939, 6.057], [6.759, 8.122, 11.948], [8.043, 7.101, 6.123], [4.328, 0.543, 10.062], [4.951, 3.144, 5.383], [3.866, 0.668, 8.538], [1.1, 3.578, 8.4], [8.564, 9.489, 8.488], [5.426, 1.963, 6.4], [5.83, 1.636, 11.94], [8.259, 2.732, 12.147], [9.339, 2.092, 8.128], [1.422, 2.11, 6.293], [8.844, 5.83, 5.526], [1.598, 0.598, 6.873], [4.198, 11.539, 18.614], [4.326, 1.332, 11.462], [6.974, 8.959, 10.567], [9.036, 8.365, 6.185], [3.243, 3.872, 13.563], [6.899, 2.22, 6.966], [0.817, 5.77, 12.19], [2.257, 0.732, 8.352], [6.291, 5.181, 10.893], [8.192, 9.902, 10.01], [7.51, 6.721, 7.62], [4.508, 1.939, 7.754], [8.569, 0.456, 6.231], [-0.011, 6.964, 11.413], [9.76, 8.349, 11.99], [5.689, 4.797, 7.147], [1.572, 6.576, 13.417], [2.621, 10.382, 5.838], [6.006, 6.187, 7.919], [9.541, 4.578, 6.242], [8.461, 1.982, 6.747], [6.125, 6.67, 11.854], [5.882, 5.916, 9.488], [9.528, 9.493, 10.871], [9.264, 9.726, 7.021], [3.376, 4.109, 11.889], [1.878, 8.151, 13.142], [1.624, 3.633, 6.847], [3.338, 2.609, 11.296], [7.102, 2.21, 11.093], [5.227, 0.574, 5.585], [9.331, 5.656, 16.667], [0.638, 4.596, 5.982], [4.834, 4.73, 11.739], [5.017, 7.252, 7.198], [7.728, 0.957, 10.229], [3.971, 9.25, 12.784], [9.304, 4.631, 7.875], [4.519, 5.859, 5.049], [5.155, 7.275, 5.572], [0.322, 10.137, 7.066], [1.031, 2.005, 13.46], [3.739, 0.337, 12.603], [6.736, 7.377, 5.188], [10.205, 4.669, 12.632], [4.384, 8.617, 5.15], [4.37, 9.854, 7.696], [8.272, 8.097, 12.636], [9.83, 3.643, 10.318], [9.024, 4.081, 11.65], [8.979, 3.137, 5.725], [0.428, 8.88, 13.038], [10.008, 3.449, 8.76], [2.074, 4.991, 11.458], [6.54, 3.514, 10.312], [4.045, 4.377, 24.335], [2.168, 8.14, 21.619], [9.288, 2.966, 23.85], [4.047, 3.005, 25.809], [2.298, 5.495, 24.033], [6.249, 11.579, 20.93], [0.546, 4.38, 24.33], [7.592, 9.348, 21.987], [7.654, 10.348, 20.158], [0.475, 9.465, 22.11], [5.793, 2.966, 23.849], [4.043, 8.264, 25.78], [5.517, 11.597, 16.116], [9.239, 6.268, 20.354], [9.137, 11.514, 20.473], [2.3, 10.751, 24.021], [7.425, 5.278, 20.593], [1.32, 6.403, 16.986], [7.545, 5.825, 25.853], [9.939, 2.795, 17.336], [4.042, 5.822, 25.855], [0.548, 9.635, 24.301], [5.793, 6.973, 25.419], [9.294, 5.492, 24.038], [1.363, 1.677, 20.783], [4.051, 11.061, 25.839], [9.298, 1.71, 25.427], [4.219, 10.568, 20.518], [5.793, 5.493, 24.043], [0.547, 5.825, 25.848], [7.548, 9.631, 24.305], [4.208, 5.322, 20.314], [0.544, 8.265, 25.773], [5.791, 8.22, 23.827], [2.425, 4.363, 20.219], [9.266, 7.858, 21.763], [5.802, 10.749, 24.024], [2.298, 8.224, 23.823], [7.38, 4.045, 22.128], [5.684, 3.95, 20.142], [7.542, 3.007, 25.81], [0.55, 11.062, 25.839], [0.547, 3.006, 25.8], [0.383, 10.593, 20.393], [4.049, 9.632, 24.303], [7.542, 8.265, 25.782], [5.787, 7.966, 21.659], [7.981, 4.308, 18.827], [4.938, 3.508, 17.362], [7.5, 6.82, 22.04], [9.289, 8.221, 23.824], [7.552, 11.062, 25.844], [4.128, 4.211, 22.179], [3.798, 6.918, 21.492], [3.937, 1.695, 21.651], [2.297, 6.973, 25.412], [2.398, 9.654, 20.254], [7.543, 4.378, 24.336], [0.655, 4.127, 22.184], [0.678, 5.365, 20.607], [9.295, 6.972, 25.414], [10.529, 4.966, 18.766], [9.385, 8.905, 19.984], [5.8, 1.71, 25.428], [2.301, 2.968, 23.848], [10.096, 6.87, 18.393], [9.298, 10.75, 24.022], [2.301, 1.711, 25.425], [4.126, 9.354, 22.178], [2.323, 3.001, 21.776], [5.747, 2.79, 21.783], [5.904, 6.501, 20.186], [3.698, 6.496, 15.646], [1.995, 2.88, 14.518], [2.875, 8.611, 17.287], [2.794, 1.812, 15.594], [2.945, 6.927, 17.099], [0.481, 10.836, 18.232], [5.388, 1.901, 17.607], [10.256, 8.503, 16.977], [7.798, 8.385, 15.44], [6.409, 6.132, 16.073], [8.231, 10.244, 17.866], [6.967, 7.625, 16.668], [9.803, 10.174, 17.145], [7.684, 3.572, 16.205], [3.02, 8.863, 14.146], [7.912, 5.211, 11.401], [3.736, 10.17, 15.919], [2.921, 8.372, 11.86], [5.729, 9.229, 20.068], [7.982, 7.376, 18.11], [9.865, 10.922, 15.658], [6.865, 1.772, 18.445], [5.548, 8.906, 12.824], [0.598, 6.879, 22.074], [8.851, 4.081, 17.306], [1.034, 3.94, 15.386], [3.79, 6.121, 18.407], [5.605, 8.565, 17.071], [1.255, 7.174, 19.679], [5.288, 5.633, 13.985]]}, "run_times": ["melt and quench of 2 cells with the learned potential PET-MAD, 64 runs (174 atoms): 2,402 to 5,936 s each on 4 vCPUs (AMD EPYC, Intel Xeon).", "r²SCAN relaxation, 128 runs (174 atoms): 200 to 1,229 s each on 16 vCPUs (AMD EPYC, Intel Xeon).", "HSE06 single point, 3 runs (174 atoms): 1,116 to 1,695 s each on 16 vCPUs (Intel Xeon)."]}